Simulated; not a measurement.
{"formula": "BaBeH4", "space_group": "P4_2/nmc", "property": "Bader charges", "method": {"name": "r²SCAN, with Bader's analysis of the density", "program": "our DFT code", "known_error": "In our tests on over 100 crystals, our DFT code's and VASP's mean charges of an element differed by 0.01 e in the median, and by about 0.3 e at most, in perchlorates, where our DFT code's match a calculation with all the electrons."}, "notes": ["A Bader charge is not an oxidation state: in a salt it's usually smaller, and in an alloy it also counts how the atoms share the space.", "Our own script averages the atoms' charges, and gives any maximum of the density on a bond between two like atoms of a non-metal or metalloid to those atoms.", "The remaining notes are on the crystal's structure and ground state.", "The gap in r²SCAN is typically 20 to 30% too narrow, by our tests."], "caution": "The crystal's structure or ground state is in some doubt; see the notes after the results.", "structure": {"origin_choice": 2, "cell": {"a": 4.811, "c": 6.664}, "sites": [["Ba", "2a", 0.75, 0.25, 0.75], ["Be", "2b", 0.75, 0.25, 0.25], ["H", "8g", 0.25, 0.5078, 0.625]], "relaxed_in": "r²SCAN", "starting_structure": "a calculated one, made by putting other elements into a structure from the Materials Project or the Crystallography Open Database and relaxing it with the learned potential PET-OMat"}, "values": {"mean_charges_e": {"Ba": 1.54, "Be": 1.61, "H": -0.79}, "mean_basin_volumes_Å3": {"Ba": 26.6, "Be": 2.2, "H": 12.1}}, "ground_state": {"method": "r²SCAN", "program": "our DFT code", "energy_above_hull_meV_per_atom": 6, "magnetic_order": "none"}, "notes_on_the_results": {"notes": ["The remaining notes are on the crystal's structure and ground state.", "The crystal lies 6 meV per atom above another structure of this formula, one built by analogy with a form of BaBeF₄, in space group Pnma."]}, "run_times": {"this_property": ["Our DFT code, r²SCAN single point with Bader charges (12 atoms, 256 k-points): 10 s on 4 vCPUs (Intel Xeon)."]}}